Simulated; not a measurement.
{"formula": "Nb2Se3S", "space_group": "P-6m2", "property": "orbital make-up of the electronic states", "method": {"name": "r²SCAN+rVV10, with Löwdin's projections of the states", "program": "our DFT code", "known_error": "In our tests on 61 crystals, our DFT code and VASP agreed within 0.05 eV on a centre and 1 point on a share nine times in ten, but another choice of orbitals often changes a share by 10 to 60% of itself, and typically moves a centre by 0.1 eV, or by 0.3 for an early metal's d and 0.7 for a metal's p."}, "notes": ["Our DFT code projects the states on free atoms' orbitals, made orthogonal by Löwdin's method, and our own script averages over energy, so counts and shares are approximate.", "A shell's centre is the mean energy of the middle 80% of its filled states, over all its element's atoms, and its marks are the means around their 10% and 90% points. Its count includes its share of the bonds, so a formally empty shell has one too.", "Energies are from the Fermi level, and states are counted down to −17 eV. A shell may have gaps between its marks, so its centre is a mean and needn't be a level. Weight in a distant band can pull a mark far out, and the centre too.", "Densities of states are of both spins, and are converged to about 5%, except beside narrow peaks and in dips. Those at the Fermi level are averaged over about 0.1 eV, so beside a steep edge they take in its tail.", "The rest of the states lies in shells that aren't named, such as most elements' outer s, or in no orbital, as between the atoms. Most metals' empty p shells aren't projected on, so their neighbours' counts and shares take in part of that weight.", "These states are calculated without spin–orbit coupling, which would split Se 4p.", "The remaining notes are on the crystal's structure and ground state.", "r²SCAN+rVV10 can give a metal moments that are too large, or that the real one lacks, and can choose the wrong order."], "caution": "The crystal's structure or ground state is in some doubt; see the notes after the results.", "values": {"filled_shells": {"Nb 4d": {"electrons_per_atom": 4.0, "centre_eV": null, "lower_mark_eV": null, "upper_mark_eV": -0.6}, "Se 4p": {"electrons_per_atom": 4.3, "centre_eV": -2.93, "lower_mark_eV": -4.9, "upper_mark_eV": -1.2}, "S 3p": {"electrons_per_atom": 4.4, "centre_eV": -3.2, "lower_mark_eV": -5.1, "upper_mark_eV": -1.4}}, "states_at_the_fermi_level_per_eV_per_atom": 0.33, "mean_states_per_eV_per_atom_in_ranges_from_the_fermi_level": {"−1.5 to 0 eV": 0.55, "−0.3 to 0 eV": 0.22, "0 to 0.3 eV": 0.51, "0 to 1.5 eV": 0.22}, "shares_at_the_fermi_level_percent": {"Nb 4d": 74, "Se 4p": 12, "S 3p": 8, "the rest": 6}, "states_at_the_fermi_level_per_eV_per_atom_of_its_element": {"Nb 4d": 0.74, "Se 4p": 0.079, "S 3p": 0.17}}, "structure": {"cell": {"a": 3.438, "c": 25.653}, "sites": [["Nb", "1a", 0, 0, 0], ["Nb", "1b", 0, 0, 0.5], ["Nb", "2h", "1/3", "2/3", 0.2456], ["Se", "2g", 0, 0, 0.1802], ["Se", "2g", 0, 0, 0.3111], ["Se", "2h", "1/3", "2/3", 0.4345], ["S", "2h", "1/3", "2/3", 0.0597]], "relaxed_in": "r²SCAN+rVV10", "starting_structure": "a calculated one from the Alexandria database"}, "ground_state": {"method": "r²SCAN+rVV10", "program": "our DFT code", "energy_above_hull_meV_per_atom": 14, "magnetic_order": "ferromagnetic", "kind_of_order_is_decided_in_this_method": false}, "notes_on_the_results": {"notes": ["Part of Nb 4d lies far down, among the s bands, which pull its lower mark down to −8.4 eV, and can pull its centre too, which comes out at −2.95 eV, so neither is given as a value.", "Within 1.5 eV of the Fermi level the density of states, per eV and atom and averaged over about 0.1 eV, is highest (1.14) at the lower end of that range. Within 1.5 eV of the Fermi level it is lowest (0.034) at +1.35 eV.", "The remaining notes are on the crystal's structure and ground state.", "The crystal's relaxation began in space group P3m1 with 12 atoms in the primitive cell, and ended within 0.03 Å of the higher symmetry of space group P-6m2.", "Another structure of this formula, one from OQMD in space group P3m1, lies 7 meV per atom below the crystal.", "The magnetic order is undecided, since the lowest states are too close to rank with confidence."]}, "run_times": {"this_property": ["Our DFT code, r²SCAN+rVV10 single point with density of states (12 atoms, 432 k-points, 1,452-point k-mesh for the density of states, spin-polarised): 2.0 min on 16 vCPUs (AMD EPYC)."]}}